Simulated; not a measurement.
{"formula": "CaC2", "space_group": "I4/mmm", "property": "Seebeck coefficient against doping and temperature", "of": {"carriers": "holes"}, "method": {"name": "Boltzmann equation at a constant relaxation time, on HSE06's bands with spin–orbit coupling, as our own script fitted them to its levels and r²SCAN's", "program": "The DFT code and BoltzTraP2 26.3.1", "known_error": "In our only tests with gaps over 1 eV in r²SCAN, on three oxides and TiCoSb, whose gaps reach 2.2 eV, it fell short of all 14 measured coefficients, typically by a third."}, "notes": ["BoltzTraP2 interpolated the bands from 203 k-points that symmetry leaves distinct, and misses further points near the edges by about 1 meV.", "Each mass is that of one parabolic band with as many holes and the same conductivity or Seebeck coefficient.", "The values without an axis are for grains of all orientations side by side.", "While one sign of carrier conducts, the coefficient depends on how the relaxation time changes with energy, and not on its length. The second set of values has scattering in proportion to the density of states, which in doped crystals missed measurements by more, nearly always falling short, and sometimes had the wrong sign.", "Doping only moves the Fermi level in the static crystal's bands, which is crude at 10²¹ per cm³. Phonon drag and polarons are left out, and whether the crystal can be so doped or so heated isn't calculated.", "The remaining notes are on the crystal's structure and ground state.", "The gap in r²SCAN is typically 20 to 30% too narrow, by our tests."], "caution": "Some of these results are doubtful; see the notes after them.", "structure": {"cell": {"a": 3.866, "c": 6.393}, "sites": [["Ca", "2a", 0, 0, 0], ["C", "4e", 0, 0, 0.4021]], "relaxed_in": "r²SCAN", "starting_structure": "a calculated one from the Materials Project"}, "values": {"net_doping_per_cm3": [1e+18, 1e+19, 1e+20, 1e+21], "seebeck_coefficient_microvolt_per_K": {"300 K": [644, 446, 249, 80], "600 K": [721, 523, 325, 140], "900 K": [769, 571, 373, 183]}, "seebeck_coefficient_with_scattering_by_density_of_states_microvolt_per_K": {"300 K": [618, 420, 225, 62], "600 K": [691, 493, 296, 113], "900 K": [733, 534, 336, 146]}, "seebeck_coefficient_by_axis_microvolt_per_K": {"a": {"300 K": [635, 437, 241, 74], "600 K": [709, 511, 314, 129], "900 K": [754, 556, 358, 167]}, "c": {"300 K": [673, 475, 276, 96], "600 K": [751, 553, 355, 164], "900 K": [800, 602, 404, 210]}}, "conductivity_over_relaxation_time_1e18_per_ohm_m_s": {"300 K": [0.011, 0.11, 1.1, 11], "600 K": [0.011, 0.11, 1.1, 11], "900 K": [0.011, 0.11, 1.1, 11]}, "conductivity_over_relaxation_time_by_axis_1e18_per_ohm_m_s": {"a": {"300 K": [0.012, 0.12, 1.2, 12], "600 K": [0.012, 0.12, 1.2, 11], "900 K": [0.011, 0.11, 1.1, 11]}, "c": {"300 K": [0.007, 0.07, 0.74, 10], "600 K": [0.0092, 0.092, 0.94, 11], "900 K": [0.011, 0.11, 1.1, 12]}}, "fermi_level_below_the_valence_band_top_eV": {"300 K": [-0.13, -0.07, -0.01, 0.11], "600 K": [-0.31, -0.19, -0.07, 0.1], "900 K": [-0.51, -0.33, -0.15, 0.07]}, "conductivity_mass_in_electron_masses": {"300 K": [2.7, 2.7, 2.6, 2.5], "600 K": [2.6, 2.6, 2.6, 2.5], "900 K": [2.5, 2.5, 2.5, 2.5]}, "seebeck_mass_in_electron_masses": {"300 K": [3.2, 3.2, 3.1, 2.8], "600 K": [2.9, 2.9, 2.9, 2.8], "900 K": [2.8, 2.8, 2.8, 2.7]}, "highest_power_factor_over_relaxation_time_1e10_W_per_m_K2_s": {"300 K": 8.4, "600 K": 22, "900 K": 38}, "doping_at_that_power_factor_per_cm3": {"300 K": 4e+20, "600 K": 1e+21, "900 K": 1e+21}, "seebeck_coefficient_at_that_power_factor_microvolt_per_K": {"300 K": 144, "600 K": 140, "900 K": 183}, "gap_of_these_bands_eV": 2.61}, "ground_state": {"method": "r²SCAN", "program": "dft", "energy_above_hull_meV_per_atom": 94, "magnetic_order": "none"}, "notes_on_the_results": {"notes": ["The bands are r²SCAN's, corrected by a fit to HSE06's own levels at 66 k-points. Near the edges the fit misses a point that is left out of it by about 2 meV, on average.", "The bands have a gap of 2.61 eV, against a gap of 1.66 eV in r²SCAN with spin–orbit coupling.", "Within 0.3 eV of their top, the valence bands have maxima at the zone-boundary point k = (0, 0, 1) (one valley). Here k is in the reciprocal axes of the conventional cell. Valleys with a barrier of under 15 meV between them count as one.", "The highest power factor is sought among the dopings of 10¹⁷ to 10²¹ per cm³ that give the coefficient the carriers' own sign, and leave the Fermi level within 0.5 eV of the gap. At 600 and 900 K it is still rising at one of those limits."]}, "run_times": {"this_property": ["r²SCAN+SOC single point with band energies, 3 runs (3 atoms, 200 k-points): from 6 s (bands at 18 k-points) to 10 s (bands at 109 k-points) on 4 vCPUs (AMD EPYC), summing to 26 s.", "r²SCAN+SOC single point with band energies (3 atoms, 200 k-points, bands at 50 k-points): 6 s on 4 vCPUs (AMD EPYC).", "Gaussian-process model of a hybrid's correction to the bands, 3 runs: 1 s each on 4 vCPUs (Intel Xeon), summing to 3 s.", "HSE06+SOC single point with band energies, 2 runs (3 atoms, 5×5×5 k-mesh, light settings): 11 s (bands at 20 k-points) and 12 s (bands at 28 k-points) on 16 vCPUs (AMD EPYC).", "BoltzTraP2, band interpolation and Boltzmann transport (3 atoms, 4 bands, 203 irreducible k-points): 9 s on 4 vCPUs (Intel Xeon).", "BoltzTraP2, band interpolation and search for valleys (3 atoms, 4 bands, 203 irreducible k-points): 5 s on 4 vCPUs (Intel Xeon).", "Together these used 9.4 vCPU-minutes."]}}